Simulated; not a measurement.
{"formula": "As4S3", "space_group": "Pnma", "property": "relaxed structure and ground state", "method": {"name": "r²SCAN", "program": "dft", "in_general": "The crystal is relaxed with density functional theory in a plane-wave PAW code, using r²SCAN, a meta-GGA functional, with spin. DFT starts from a learned potential's guess (PET-MAD or PET-OMat) where that lies near the starting structure, and from the starting structure too where the guess goes far. A few collinear magnetic orders are tried wherever a moment survives, and the relaxation keeps the starting symmetry unless such an order lowers it. All this is at 0 K, for perfectly ordered crystals, without zero-point energy, spin–orbit coupling, a Hubbard U or long-range dispersion forces.", "caveats": ["Another known form has the same space group, so a measurement may be of that."]}, "values": {"volume_Å3_per_atom": 29.19, "density_g_per_cm3": 3.22, "formation_energy_eV_per_atom": -0.139, "cohesive_energy_eV_per_atom": 3.05, "band_gap_eV": 2.37, "least_direct_gap_eV": 2.37, "magnetic_order": "none"}, "structure": {"cell": {"a": 9.406, "b": 8.264, "c": 10.514}, "sites": [["As", "4c", 0.0111, 0.25, 0.074], ["As", "4c", 0.1605, 0.25, 0.5547], ["As", "8d", 0.1535, 0.5988, 0.7839], ["S", "4c", 0.3923, 0.25, 0.6079], ["S", "8d", 0.1665, 0.0457, 0.4136]], "relaxed_in": "r²SCAN", "starting_structure": "a measured one from the Crystallography Open Database", "before_relaxation": {"space_group": "Pnma", "cell": {"a": 9.12, "b": 7.99, "c": 10.1}, "sites": [["As", "4c", 0.0188, 0.25, 0.0697], ["As", "4c", 0.1575, 0.25, 0.5587], ["As", "8d", 0.1466, 0.5966, 0.7838], ["S", "4c", 0.3921, 0.25, 0.617], ["S", "8d", 0.1674, 0.0402, 0.4149]]}}, "measured": ["Measured at an unlisted temperature: a = 9.120 Å, b = 7.990 Å and c = 10.100 Å (Journal of the Chemical Society A: Inorganic, Physical, Theoretical, page 1800, 1970; COD 9012835). The relaxed volume is 11.1% larger. In the measured cell, the relaxed fractional coordinates put every atom within 0.10 Å of its measured place."], "notes_on_the_results": {"notes": ["Relaxed As₄S₃: space group Pnma, 28 atoms in the primitive cell, 29.19 Å³ per atom, 3.22 g/cm³", "Neighbours: As1 has 1 S at 2.22 Å and 2 As at 2.49 Å. As2 has 3 S at 2.25 Å [AsS₃ trigonal pyramid]. As3 has 1 S at 2.22 Å and 2 As at 2.49 and 2.50 Å. S1 has 2 As at 2.22 and 2.25 Å (106° apart). S2 has 2 As at 2.22 and 2.25 Å (106° apart).", "The strongest bonds, judged by their lengths, form separate As₄S₃ groups, and the shortest contact between those is As–S at 3.68 Å.", "DFT ends in this structure both from the starting structure and from a learned potential's guess.", "Formation energy: −0.139 eV per atom, from black As (space group Cmce, not its usual form) and orthorhombic S₈ (space group Fddd).", "Magnetism: no moments survive from a start with parallel spins.", "Band gap (r²SCAN): 2.37 eV, direct, at Γ."]}, "run_times": {"this_calculation": ["r²SCAN single point, 2 runs (28 atoms, 3×3×3 k-mesh, spin-polarised): 11 to 12 s each on 16 vCPUs (AMD EPYC).", "r²SCAN relaxation, 3 runs (28 atoms): from 13 s (12 k-points, 8 steps) to 17 s (54 k-points, 2 steps) on 16 vCPUs, summing to 47 s.", "r²SCAN single point with band energies, 2 runs (28 atoms, 3×3×3 k-mesh): 7 s (bands at 4 k-points) and 17 s (bands at 47 k-points) on 16 vCPUs (AMD EPYC).", "Together these used 25 vCPU-minutes."]}}